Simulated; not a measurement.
{"formula": "Ca2ZnSb2", "space_group": "Cmc2_1", "property": "Raman spectrum", "method": {"name": "harmonic modes at Γ, from force constants by displacements in r²SCAN+rVV10, and Born charges and Raman tensors by perturbation theory in r²SCAN, with Placzek's formula for a powder's areas at 532 nm and 300 K, off resonance", "program": "The DFT code, with our own scripts for the modes, their symmetries and their areas", "known_error": "In our tests on 40 insulators, half of 110 measured Raman lines were met within 1.4%, and nine in ten within 7%; the line of largest area was the one that is measured strongest in 8 of 10 crystals (whose spectra we took from memory), and no efficiency was set against a measured one."}, "notes": ["Strongest means of largest area. Widths aren't calculated, and a narrow line may stand taller.", "Only a few kinds of bond are examined in naming a mode's motion, so it may also stretch others.", "Polar modes are given at their transverse frequencies, with only the Raman area that is scattered within about 15 cm⁻¹ of those. Their longitudinal and oblique waves scatter at other frequencies, and are left out of the lines, the total and the shares.", "Stability away from Γ wasn't calculated.", "The values leave out spin–orbit coupling.", "The remaining notes are on the crystal's structure and ground state.", "With spin–orbit coupling a gap in r²SCAN+rVV10 is usually too narrow, so it needn't be nearer the real one than the gap without."], "caution": "Some of these results are doubtful; see the notes after them.", "structure": {"cell": {"a": 4.513, "b": 16.926, "c": 7.263}, "sites": [["Ca", "4a", 0, 0.02, 0], ["Ca", "4a", 0, 0.2028, 0.3053], ["Zn", "4a", 0, 0.4088, 0.159], ["Sb", "4a", 0, 0.1689, 0.7519], ["Sb", "4a", 0, 0.4319, 0.7804]], "relaxed_in": "r²SCAN+rVV10", "starting_structure": "a calculated one from the Open Quantum Materials Database"}, "values": {"lines_allowed_by_symmetry": 27, "strongest_line_cm-1": 82, "strongest_line_percent_of_area": 33, "strongest_line_efficiency_1e-9_per_cm_per_sr": 5100, "total_efficiency_1e-9_per_cm_per_sr": 16000, "lines": [{"frequency_cm-1": 64, "symmetry": "A1", "area_percent_of_strongest": 5, "kinetic_energy_and_motion": "Sb 51%, Zn 42%"}, {"frequency_cm-1": 68, "symmetry": "B2", "area_percent_of_strongest": "<1", "kinetic_energy_and_motion": "Sb 83%"}, {"frequency_cm-1": 70, "symmetry": "A2", "area_percent_of_strongest": 19, "kinetic_energy_and_motion": "Sb 63%, Zn 27%"}, {"frequency_cm-1": 74, "symmetry": "A1", "area_percent_of_strongest": 14, "kinetic_energy_and_motion": "Sb 70%, Ca 19%"}, {"frequency_cm-1": 82, "symmetry": "A1", "area_percent_of_strongest": 100, "kinetic_energy_and_motion": "Ca 81%, Sb 17%"}, {"frequency_cm-1": 88, "symmetry": "B2", "area_percent_of_strongest": 4, "kinetic_energy_and_motion": "Zn 57%, Sb 29%"}, {"frequency_cm-1": 95, "symmetry": "B1", "area_percent_of_strongest": 7, "kinetic_energy_and_motion": "Sb 80%"}, {"frequency_cm-1": 108, "symmetry": "A2", "area_percent_of_strongest": 2, "kinetic_energy_and_motion": "Sb 77%, Ca 16%"}, {"frequency_cm-1": 109, "symmetry": "A1", "area_percent_of_strongest": 23, "kinetic_energy_and_motion": "Sb 49%, Zn 37%; stretches Zn–Sb"}, {"frequency_cm-1": 109, "symmetry": "B2", "area_percent_of_strongest": 6, "kinetic_energy_and_motion": "Ca 51%, Sb 25%, Zn 24%"}, {"frequency_cm-1": 125, "symmetry": "A1", "area_percent_of_strongest": 47, "kinetic_energy_and_motion": "Sb 77%, Zn 16%; stretches Zn–Sb"}, {"frequency_cm-1": 126, "symmetry": "B2", "area_percent_of_strongest": 10, "kinetic_energy_and_motion": "Sb 71%, Ca 29%"}, {"frequency_cm-1": 138, "symmetry": "B2", "area_percent_of_strongest": "<1", "kinetic_energy_and_motion": "Sb 77%, Zn 19%; stretches Zn–Sb"}, {"frequency_cm-1": 138, "symmetry": "B1", "area_percent_of_strongest": "<1", "kinetic_energy_and_motion": "Ca 67%, Zn 32%"}, {"frequency_cm-1": 140, "symmetry": "A1", "area_percent_of_strongest": 20, "kinetic_energy_and_motion": "Zn 43%, Ca 35%, Sb 22%; stretches Zn–Sb"}, {"frequency_cm-1": 152, "symmetry": "A2", "area_percent_of_strongest": 2, "kinetic_energy_and_motion": "Ca 48%, Zn 28%, Sb 24%"}, {"frequency_cm-1": 160, "symmetry": "B2", "area_percent_of_strongest": "<1", "kinetic_energy_and_motion": "Zn 71%, Sb 26%; stretches Zn–Sb"}, {"frequency_cm-1": 170, "symmetry": "B2", "area_percent_of_strongest": 1, "kinetic_energy_and_motion": "Ca 76%, Sb 22%"}, {"frequency_cm-1": 171, "symmetry": "A2", "area_percent_of_strongest": 3, "kinetic_energy_and_motion": "Ca 67%, Sb 23%"}, {"frequency_cm-1": 179, "symmetry": "A1", "area_percent_of_strongest": 9, "kinetic_energy_and_motion": "Ca 80%, Sb 20%"}, {"frequency_cm-1": 179, "symmetry": "B1", "area_percent_of_strongest": 3, "kinetic_energy_and_motion": "Sb 36%, Zn 34%, Ca 30%; stretches Zn–Sb"}, {"frequency_cm-1": 187, "symmetry": "A1", "area_percent_of_strongest": 14, "kinetic_energy_and_motion": "Ca 73%, Zn 15%"}, {"frequency_cm-1": 188, "symmetry": "A2", "area_percent_of_strongest": 3, "kinetic_energy_and_motion": "Ca 59%, Zn 28%; stretches Zn–Sb"}, {"frequency_cm-1": 191, "symmetry": "A1", "area_percent_of_strongest": 8, "kinetic_energy_and_motion": "Ca 64%, Sb 20%, Zn 16%"}, {"frequency_cm-1": 203, "symmetry": "B2", "area_percent_of_strongest": 3, "kinetic_energy_and_motion": "Ca 98%"}, {"frequency_cm-1": 206, "symmetry": "B1", "area_percent_of_strongest": 2, "kinetic_energy_and_motion": "Ca 73%, Sb 20%"}, {"frequency_cm-1": 245, "symmetry": "B2", "area_percent_of_strongest": "<1", "kinetic_energy_and_motion": "Ca 95%"}], "optical_modes_by_where_symmetry_allows_them": {"Raman": "5A2", "Raman and infrared": "9A1 + 4B1 + 9B2"}, "mean_electronic_permittivity": 11.09}, "ground_state": {"method": "r²SCAN+rVV10", "program": "dft", "energy_above_hull_meV_per_atom": 0, "magnetic_order": "none"}, "notes_on_the_results": {"notes": ["In the vibration at 82 cm⁻¹, with the largest move of an atom taken as 0.1 Å, the first-order changes of length include −0.04 to +0.12 Å for Ca–Sb (3.10 to 3.68 Å long, and changing most at 3.29).", "For the three strongest lines, the sites with at least 15% of the kinetic energy are: Ca2 (69%) and Sb1 (16%) in the A1 line at 82 cm⁻¹; Sb2 (61%), Sb1 (16%) and Zn (16%) in the A1 line at 125 cm⁻¹; Zn (37%), Sb1 (26%) and Sb2 (23%) in the A1 line at 109 cm⁻¹. An element's sites are numbered in the structure's order.", "With a least direct gap of only 0.76 eV in r²SCAN+rVV10, the Raman strengths are rough, and in our test a gap of 1.2 eV gave ZnO the wrong strongest line. They grow fast as a gap narrows, so any error in the gap shows in them, and a laser of 2.33 eV that is near the real gap, or above it, gives other strengths, by resonance.", "The remaining notes are on the crystal's structure and ground state.", "In r²SCAN+rVV10, a gap as narrow as this crystal's is often half the real one, or less."]}, "run_times": {"this_property": ["r²SCAN+rVV10 finite-difference Γ-point phonons with their ground state (10 atoms, 160 k-points): 86 s on 16 vCPUs (AMD EPYC).", "r²SCAN DFPT permittivity and Born charges with their ground state (10 atoms, 160 k-points, 630-point k-mesh for the density and further k-points of its own for the field's response): 2.9 min on 16 vCPUs (AMD EPYC).", "r²SCAN DFPT Raman tensors and χ⁽²⁾ with their ground state (10 atoms, 100 k-points, 1,152-point k-mesh for the density and further k-points of its own for the field's response): 14 min on 16 vCPUs (AMD EPYC).", "Together these used 4.8 vCPU-hours."]}}